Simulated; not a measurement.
{"formula": "BiHfTaO6", "space_group": "P-31c", "property": "effective masses", "method": {"name": "r²SCAN without spin–orbit coupling or phonons, as the bare bands' conductivity masses, averaged over each edge's carriers at 300 K", "program": "The DFT code and BoltzTraP2 26.3.1", "known_error": "Without spin–orbit coupling, masses in compounds of Tl, Pb, Bi, Po or At can be far off, and in our tests on two lead chalcogenides were about four times the measured ones or more."}, "notes": ["A carrier's mass is the harmonic mean over directions.", "The distance to the next band is the least at one k-point, among the states within 0.1 eV of the edge.", "Spin–orbit coupling on its heavy atoms can change the masses markedly.", "The remaining notes are on the crystal's structure and ground state.", "With spin–orbit coupling a gap in r²SCAN is usually too narrow, so it needn't be nearer the real one than the gap without."], "values": {"electron_mass_mₑ": 0.82, "electron_masses_by_direction_mₑ": {"in the ab plane": 1.0, "along c": 0.59}, "electron_density_of_states_mass_mₑ": 1.9, "effective_density_of_conduction_states_at_300_K_per_cm3": 6.7e+19, "conduction_bottom_at": "M", "distance_to_the_next_conduction_band_eV": 0.31, "hole_mass_mₑ": 0.59, "hole_masses_by_direction_mₑ": {"in the ab plane": 0.58, "along c": 0.61}, "hole_density_of_states_mass_mₑ": 0.58, "effective_density_of_valence_states_at_300_K_per_cm3": 1.1e+19, "valence_top_at": "Γ", "distance_to_the_next_valence_band_eV": 1.18}, "structure": {"cell": {"a": 5.396, "c": 9.802}, "sites": [["Bi", "2b", 0, 0, 0], ["Hf", "2c", "1/3", "2/3", 0.25], ["Ta", "2d", "2/3", "1/3", 0.25], ["O", "12i", 0.0123, 0.3704, 0.6392]], "relaxed_in": "r²SCAN", "starting_structure": "a calculated one from the Alexandria database"}, "ground_state": {"method": "r²SCAN", "program": "dft", "energy_above_hull_meV_per_atom": 70, "magnetic_order": "none"}, "notes_on_the_results": {"notes": ["The remaining notes are on the crystal's structure and ground state.", "Without spin–orbit coupling, a wide gap in r²SCAN of an oxide of Bi is typically within about 10% of the measured edge of absorption."]}, "run_times": {"this_property": ["r²SCAN single point with band energies (18 atoms, 48 k-points, bands at 40 k-points): 16 s on 4 vCPUs (AMD EPYC).", "r²SCAN single point with band energies, 4 runs (18 atoms, 48 k-points): from 14 s (bands at 149 k-points) to 29 s (bands at 320 k-points) on 16 vCPUs (AMD EPYC), summing to 86 s.", "BoltzTraP2, band interpolation and Boltzmann transport (18 atoms, 3 bands, 331 irreducible k-points): 7 s on 4 vCPUs (AMD EPYC).", "Together these used 24 vCPU-minutes."]}}